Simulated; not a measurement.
{"formula": "RbGd2CuSe4", "space_group": "Cmcm", "property": "band gap and magnetic moments under pressure", "method": {"name": "r²SCAN+rVV10, from cells of slightly less and more volume with the shape and atoms relaxed, at 0 K", "program": "dft", "known_error": "In our tests of r²SCAN on nine mostly stiff crystals without moments, the gap's dE/d ln V was on average 1.0 eV from the measured one and its dE/dP 7 meV per GPa, though a soft crystal's error per GPa can be many times that, and those tests say nothing of a magnet's slopes."}, "notes": ["The remaining notes are on the crystal's structure and ground state.", "r²SCAN+rVV10 can choose the wrong magnetic order, or give one to a crystal that really has none."], "caution": "The crystal's structure or ground state is in some doubt; see the notes after the results.", "structure": {"cell": {"a": 4.139, "b": 14.245, "c": 14.341}, "sites": [["Rb", "4c", 0, 0.1089, 0.25], ["Gd", "8f", 0, 0.3655, 0.0627], ["Cu", "4c", 0, 0.8372, 0.25], ["Se", "4a", 0, 0, 0], ["Se", "4c", 0, 0.4293, 0.25], ["Se", "8f", 0, 0.2633, 0.6117]], "relaxed_in": "r²SCAN+rVV10", "starting_structure": "a measured one from the Crystallography Open Database"}, "values": {"gap_slope_with_pressure_meV_per_GPa": -36.3, "gap_slope_with_log_volume_eV": 1.83, "least_direct_gap_slope_with_log_volume_eV": 1.23, "log_moment_slope_with_log_volume": 0.01, "hydrostatic_bulk_modulus_GPa": 50.4}, "ground_state": {"method": "r²SCAN+rVV10", "program": "dft", "energy_above_hull_meV_per_atom": 0, "band_gap_eV": 1.08, "magnetic_order": "antiferromagnetic"}, "notes_on_the_results": {"notes": ["With 2% less and more volume (steps of 0.02 in ln V), and the shape and atoms relaxed, in the same magnetic order, the pressure changes by +1.05 and −0.96 GPa, which is a bulk modulus of 50.4 GPa. Each 1% of volume changes a by 0.29%, b by 0.39% and c by 0.32%.", "The r²SCAN+rVV10 gap changes by −37 meV when squeezed and by +36 meV when stretched, so dE/d ln V is 1.83 eV and dE/dP is −36.3 meV per GPa.", "The least direct gap changes by −24 meV when squeezed and by +25 meV when stretched, so its dE/d ln V is 1.23 eV and its dE/dP is −24.4 meV per GPa.", "The integral of the spin density's size, which is 1.79 μB per atom, changes by −0.02% when squeezed and by +0.02% when stretched, so d ln m/d ln V is 0.01.", "The remaining notes are on the crystal's structure and ground state.", "At its size, the gap in r²SCAN+rVV10 is typically 20 to 40% too narrow, by our tests, and can be under half the real one."]}, "run_times": {"this_property": ["r²SCAN+rVV10 relaxation in a fixed cell, 6 runs (16 atoms, 96 k-points, spin-polarised): from 43 s (1 step) to 2.6 min (5 steps) on 16 vCPUs (AMD EPYC), summing to 8.5 min.", "r²SCAN+rVV10 single point with band energies, 3 runs (16 atoms, 96 k-points, bands at 32 k-points, spin-polarised): 43 to 52 s each on 16 vCPUs (AMD EPYC), summing to 2.4 min.", "Together these used 2.9 vCPU-hours."]}}